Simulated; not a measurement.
{"formula": "C10H6O6", "space_group": "C2/c", "property": "refractive index and optical absorption", "method": {"name": "r²SCAN+rVV10 by independent particles, moved to HSE06's gap, without excitons, local fields, phonons or spin–orbit coupling", "program": "dft", "known_error": "In our tests on three crystals of molecules or rare-gas atoms the refractive index was 6 to 9% too high, partly because their relaxed cells are denser than the measured ones."}, "notes": ["Local fields, which are strong in a molecule or a molecular ion, would lower the index most along its bonds, and can halve the birefringence, though they hardly changed a carbonate's.", "The onsets rest on HSE06's gap, which is too narrow in such crystals, and leave out excitons, which lower a real edge and so take back much of that error, or reverse it. In our two tests, that gap lay 0.3 and 0.4 eV above the measured edge of absorption.", "Coordinates of k are in the reciprocal axes of the conventional cell.", "The remaining notes are on the crystal's structure and ground state.", "In a crystal of molecules, the gap in r²SCAN+rVV10 was typically 35 to 45% narrower than by G₀W₀ in our tests."], "structure": {"cell": {"a": 12.853, "b": 6.595, "c": 10.053, "beta": 96.89}, "sites": [["C", "8f", 0.0457, 0.0762, 0.2158], ["C", "8f", 0.0529, 0.2615, 0.5893], ["C", "8f", 0.0921, 0.066, 0.6411], ["C", "8f", 0.1861, 0.0237, 0.1064], ["C", "8f", 0.1899, 0.2129, 0.1588], ["H", "8f", 0.0643, 0.4394, 0.9392], ["H", "8f", 0.2417, 0.0471, 0.5488], ["H", "8f", 0.2439, 0.3374, 0.1578], ["O", "8f", 0.0428, 0.3095, 0.8898], ["O", "8f", 0.1048, 0.2479, 0.2248], ["O", "8f", 0.1074, 0.3693, 0.5246]], "relaxed_in": "r²SCAN+rVV10", "starting_structure": "a measured one from the Crystallography Open Database"}, "values": {"refractive_index_at_long_wavelengths": 1.82, "electronic_permittivity": 3.33, "refractive_index_at_589_nm": 1.92, "refractive_index_at_589_nm_by_polarisation": {"at 38° from c": 1.58, "along b": 1.91, "at 31° from a": 2.21}, "birefringence_at_long_wavelengths": 0.483, "birefringence_at_589_nm": 0.631, "abbe_number": 9.3, "onset_of_direct_absorption_at_1_per_μm_eV": 3.24, "onset_above_band_gap_eV": 0.02, "onset_of_direct_absorption_at_10_per_μm_eV": 3.29, "direct_absorption_at_589_nm_per_μm": 0, "efficiency_of_an_ideal_solar_cell_0.5_μm_thick_by_direct_absorption_percent": 2.5}, "ground_state": {"method": "r²SCAN+rVV10", "program": "dft", "energy_above_hull_meV_per_atom": 250, "magnetic_order": "none"}, "notes_on_the_results": {"notes": ["Every transition is moved up by 0.71 eV, which makes the least direct gap 3.24 eV, as in HSE06. That is also its band gap, to within 0.02 eV.", "The transition across r²SCAN+rVV10's least direct gap, at a point near k = (0, 0.25, 0), is weak: its Kane energy 2|p|²/m is 0.69 eV, as a mean over polarisations. The first transition at that point whose mean Kane energy is 1 eV or more lies 2.29 eV higher. But absorption is strong just above that gap, so the transition across the least direct gap doesn't describe the edge.", "Some polarisation reaches 1 per μm at 3.24 eV, and at 3.56 eV all of them do, a spread of 0.32 eV. The first polarisation lies at 41° from c and the last along b, 90° apart.", "Up to 10 eV, the mean ε₂, smoothed by 0.1 eV, has 7 peaks, of which the lowest in energy and the most prominent are 5.2 at 3.5 eV, 3.2 at 5.5 eV, 2.3 at 6.8 eV and 2.3 at 7.8 eV.", "The remaining notes are on the crystal's structure and ground state.", "Its volume ends 8% smaller than in the measured structure from which it began. The calculation leaves out thermal and zero-point expansion."]}, "run_times": {"this_property": ["HSE06 single point with band energies (44 atoms, 30 k-points, bands at 5 k-points): 28 s on 16 vCPUs (AMD EPYC).", "r²SCAN+rVV10 single point with independent-particle optics (44 atoms, 50 k-points, 187 bands, k·p interpolation between the k-points): 40 s on 16 vCPUs (Intel Xeon).", "r²SCAN+rVV10 single point with independent-particle optics (44 atoms, 50 k-points, 1 k-point for the optics, 62 empty bands): 19 s on 16 vCPUs (AMD EPYC).", "Together these used 23 vCPU-minutes."]}}